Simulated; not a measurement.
{"formula": "SrCaTiNbO6", "space_group": "F-43m", "property": "a calculation that gave no result", "of": {"calculation": "the spins' linear response", "settings": {"transition": "Curie", "functional": "r2SCAN"}}, "method": {"name": "the spins' linear response, for the crystal as relaxed in r²SCAN+U (U = 1.4 eV on Ti)", "program": "dft"}, "notes": ["The remaining notes are on the crystal's structure and ground state.", "r²SCAN+U can choose the wrong magnetic order, or give one to a crystal that really has none."], "caution": "The crystal's structure or ground state is in some doubt; see the notes after the results.", "structure": {"cell": {"a": 7.904}, "sites": [["Sr", "4a", 0, 0, 0], ["Ca", "4b", 0.5, 0.5, 0.5], ["Ti", "4c", 0.25, 0.25, 0.25], ["Nb", "4d", 0.75, 0.75, 0.75], ["O", "24g", 0.0018, 0.25, 0.25]], "relaxed_in": "r²SCAN+U (U = 1.4 eV on Ti)", "starting_structure": "a calculated one from the Materials Project"}, "ground_state": {"method": "r²SCAN+U", "program": "dft", "energy_above_hull_meV_per_atom": 53, "magnetic_order": "ferromagnetic", "kind_of_order_is_decided_in_this_method": false}, "notes_on_the_results": {"notes": ["The calculation in r²SCAN gave no ordering temperature. The response leaves out the U with which the crystal was relaxed. In this calculation the moments die, so there is nothing to couple.", "The remaining notes are on the crystal's structure and ground state.", "The magnetic order is undecided, since the lowest states are too close to rank with confidence.", "The crystal comes out as a metal with its U, which suits insulators: a U favours moments, and an order of charges or orbitals that would open a gap can be missed."]}, "run_times": {"this_calculation": ["r²SCAN single point (10 atoms, 5×5×5 k-mesh, spin-polarised, light settings): 9 s on 4 vCPUs (AMD EPYC)."]}}